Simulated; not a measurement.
{"property": "adsorption energy", "adsorbate": "NF3", "adsorbate_name": "nitrogen trifluoride", "adsorbate_formula": "F3N", "surface": "bare bixbyite In₂O₃(111)", "series": ["Adsorption of fluorinating gases on bare bixbyite In₂O₃(111), changing the gas", "Adsorption of the compounds MF3 on bare bixbyite In₂O₃(111), changing the central atom M", "Adsorption of NF3 on bare oxides, changing the oxide", "Adsorption of NF3 on bixbyite In₂O₃(111), changing how the surface is ended"], "definition": "The energy of the slab with one adsorbate, less those of the relaxed clean slab and the free adsorbate, so that a negative one means binding. It has no zero-point, thermal or spin–orbit term.", "method": "Plane-wave PAW DFT, with a dipole correction and Gaussian smearing of 0.01 eV, extrapolated to none. r²SCAN+rVV10 relaxed the slabs at a cutoff of 570 eV with the Γ point. rev-vdW-DF2, RPBE-D3, HSE06-D3 and ωB97M-V are self-consistent single points on those structures, at 510 eV (570 for ωB97M-V). D3 is the dftd3 library's, with zero damping for RPBE and Becke–Johnson damping for HSE06. The free adsorbate is in a box, at Γ. The DFT code's cutoffs are the middle of a smooth edge, and its single points have its search for lower electronic states. The slab's runs have no spin, and that with the adsorbate was tested for a magnetic state.", "slab": "The slab was cut from the bulk crystal, with 3 trilayers, of which the lowest is held. Its back is bare and relaxed. Its cell has 72 O and 48 In, and one adsorbate on one side, which is 0.56 per nm².", "search": "The learned potential PET-MAD with D3 and another learned potential proposed poses from 208 starts and 48 further moves. DFT took a few steps in 13 trials, and went on to relax 6. The search was for the whole molecule, and didn't look for its reactions, whose products may lie much lower. Starts were put in contact, so a barrier may lie between the gas and a structure here.", "known_errors": "Against 25 measured energies of small molecules on bare MgO, TiO₂ and ZnO, r²SCAN+rVV10 passed our check. It missed them by 0.12 eV on average (20% of their mean), always binding too strongly, and changes between like cases by 0.08 eV (23%). The other methods' errors in the energies were 9% in rev-vdW-DF2, 17% in RPBE-D3, 24% in HSE06-D3 and 19% in ωB97M-V. None of those adsorbates had F, so this case counts as unchecked. In 76 adsorptions of molecules on silicon and, less often, its oxide and nitride, mostly weak ones, the mean differences from our values corrected to CCSD(T) were 8% (0.05 eV) for r²SCAN+rVV10, 10% for rev-vdW-DF2, 12% for ωB97M-V, 15% for RPBE-D3 and 17% for HSE06-D3. In 70 random cases, two searches that were at least as thorough as this one differed by over 0.05 eV in five (by up to 1.2 eV, or about 50%), and in a sixth only one of them found a minimum with the molecule whole. So a lower structure is missed in a few per cent or more. In 25 cases, 1.3 to 2 times the area moved the energy by 0.02 eV on average (1%), and 0.19 at most. In 27 cases on nine crystalline faces, a slab half as thick again moved it by 0.01 eV on average (1%) and 0.08 at most, but on rutile TiO₂(110) the thickness moved it by up to 0.3 eV (12%).", "adsorption_energy_eV": {"r²SCAN+rVV10": -0.45, "rev-vdW-DF2": -0.27, "RPBE-D3": -0.15, "HSE06-D3": -0.29, "ωB97M-V": -0.42}, "agreement": "The 5 functionals agree on the sign. They span 0.30 eV, or 67% of r²SCAN+rVV10's value.", "lower_product_from_another_start": {"about": "So in r²SCAN+rVV10 the whole adsorbate is at best metastable. The barrier to this wasn't calculated and may be high, and other products may lie lower.", "binding": "It is split into NO (with O from the slab, bonded to the surface's O) and 3 × F (bonded to the surface's In). Within the adsorbate 3 F–N bonds opened. Within the slab 3 In–O bonds opened.", "energy_from_the_same_zero_eV": {"r²SCAN+rVV10": -6.44, "rev-vdW-DF2": -5.8, "RPBE-D3": -5.56, "HSE06-D3": -6.13, "ωB97M-V": -6.53}}, "in_r²SCAN+rVV10": {"geometry": {"about": "A bond here is a distance within 0.4 Å of the sum of two covalent radii, or 0.3 Å with H, and a partial one within about 0.7 Å.", "binding": "Its N is near enough to the surface's In for a long or partial bond.", "bonds_to_the_surface": {"adsorbate N (which had bonds to 3 F) to surface In (which had bonds to 5 O)": {"ang": [2.75], "bond_index_ICOBI": [0.12]}}, "height_of_its_lowest_N_over_the_outermost_O_ang": 1.28, "its_most_changed_bonds_free_and_adsorbed_ang": {"F–N": [[1.381, 1.346], [1.381, 1.405], [1.381, 1.382]]}, "angles_free_and_adsorbed_deg": {"at its bonded N": [[101.6, 101.6, 101.6], [101.6, 102.4, 102.9]]}, "largest_move_in_the_slab_but_for_H_ang": {"O": 0.02}, "shortest_distance_to_its_periodic_images_ang": 12.18}, "parts_of_the_energy_eV": {"straining_the_slab": 0.0, "straining_the_adsorbate": 0.02, "joining_the_two_in_those_shapes": -0.47}, "rVV10's_term_within_the_whole_eV": -0.21, "bader_charges_e": {"net_on_the_adsorbate's_atoms": -0.01, "at_its_closest_bonds_before_and_after": {"adsorbate N (which had bonds to 3 F)": [0.88, 0.84], "surface In (which had bonds to 5 O)": [1.89, 1.91]}}, "dipole_of_the_free_adsorbate_debye": 0.22, "shift_of_the_vacuum_level_on_adsorption_eV": -0.16, "vibrations": {"about": "Harmonic and unscaled. The slab is fixed. Modes against the surface are rough, and those under 100 cm⁻¹ aren't listed.", "free_per_cm": [1048, 856, 853, 647, 484, 484], "adsorbed_per_cm": [1065, 884, 809, 645, 483, 478, 110], "change_of_zero_point_energy_on_adsorption_eV": 0.02}, "other_relaxed_structures": [{"binding": "Its N is near enough to the surface's In for a long or partial bond.", "closest_bonds": ["adsorbate N (which had bonds to 3 F) to surface In (which had bonds to 5 O), 2.71 Å"], "energy_from_the_same_zero_eV": -0.42}], "structure": {"about": "In Å, from the slab's nearest atom, with z along the outward normal.", "cell_ang": [[14.324, 0.0, 0.0], [-7.162, 12.405, 0.0], [0.0, 0.0, 25.0]], "adsorbate": ["N 1.38 -0.71 2.27", "F 1.75 -2.06 2.41", "F 2.61 -0.08 2.34", "F 0.83 -0.44 3.46"], "nearest_atoms_of_the_slab": ["In 0.00 0.00 0.00", "In 2.09 -3.41 -0.12", "In 3.94 0.19 -0.35", "O 0.24 1.86 0.98", "O 3.82 2.12 0.47", "O 0.57 -2.00 -0.63", "O 1.87 0.61 -0.87", "O 0.35 -4.51 0.51", "O 3.79 -1.89 -0.39", "O -1.70 -1.16 0.62", "O 3.76 -4.50 0.48", "In 1.86 2.76 -0.11"]}}, "orbital_levels_from_the_vacuum_eV": {"about": "A thin slab's edges differ from a thick crystal's, and may be those of either face. An empty level within 1.2 eV of the vacuum is left out.", "r²SCAN+rVV10": {"clean_slab_over_the_whole_zone": {"highest_filled": -6.5, "lowest_empty": -5.09}, "free_adsorbate": {"highest_filled": -9.03}, "with_the_adsorbate_on_the_mesh": {"highest_filled": -6.36, "lowest_empty": -4.92, "shares_of_those_on_the_adsorbate": [0.0, 0.01]}}, "HSE06": {"clean_slab_over_the_whole_zone": {"highest_filled": -7.18, "lowest_empty": -4.79}, "free_adsorbate": {"highest_filled": -10.1}, "with_the_adsorbate_on_the_mesh": {"highest_filled": -7.05, "lowest_empty": -4.63, "shares_of_those_on_the_adsorbate": [0.0, 0.01]}}}, "runs_below": "They are those on the slab with its adsorbate, and any that ran out of memory. The references' had like inputs, and are left out with their warnings. The first steps were stopped after six on purpose, which the DFT code can call a failure.", "run_times": ["relaxations with a learned potential, and not DFT (124 atoms): 31 s on one shared H100.", "search for poses with the learned potential PET-MAD-S 1.6.0 and D3 (124 atoms): 1,492 s on 16 vCPUs (AMD EPYC).", "r²SCAN+rVV10 first steps from several poses in the DFT code, 4 runs (124 atoms): 172 to 1,006 s each on 8 vCPUs (AMD EPYC, Intel Xeon).", "r²SCAN+rVV10 relaxation, 5 runs (124 atoms): 106 to 250 s each on 8 vCPUs (AMD EPYC, Intel Xeon).", "r²SCAN+rVV10 forces at displaced structures, for vibrations, in the DFT code (124 atoms): 2,420 s on 8 vCPUs (Intel Xeon).", "run in the DFT code that needed more memory, 2 runs: 135 to 247 s each on 8 vCPUs (AMD EPYC, Intel Xeon).", "r²SCAN+rVV10 single point, 2 runs (124 atoms): 93 to 428 s each on 16 vCPUs (Intel Xeon).", "r²SCAN+rVV10 single point (124 atoms): 143 s on 8 vCPUs (AMD EPYC).", "rev-vdW-DF2 and RPBE single points, 2 runs (124 atoms): 52 to 66 s each on 8 vCPUs (AMD EPYC).", "HSE06 single point, 2 runs (124 atoms): 429 to 644 s each on 8 vCPUs (AMD EPYC).", "ωB97M-V single point, 2 runs (124 atoms): 1,890 to 2,872 s each on 8 vCPUs (AMD EPYC, Intel Xeon)."]}